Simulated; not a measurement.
{"formula": "Y2HfNiCu2Al3", "space_group": "Amm2", "property": "plasma frequency and Fermi velocity", "method": {"name": "r²SCAN", "program": "The DFT code and BoltzTraP2 26.3.1", "known_error": "In our tests on 28 metals, its plasma frequencies missed the measured ones by 13% in the median and were mostly too high, most of all in the magnets Fe and FeSn, at 1.7 and 2.6 times the measured."}, "notes": ["BoltzTraP2 interpolated the bands from 558 irreducible k-points. The sums over the Fermi surface are at 300 K, without spin–orbit coupling. The plasma frequency is Drude's, unscreened. All electrons are taken to have one mean free path λ, which isn't calculated. Correlations that make electrons heavier are left out."], "values": {"plasma_frequency_eV": 3.48, "rms_fermi_velocity_1e5_m_per_s": 3.53, "resistivity_times_mean_free_path_1e-16_ohm_m2": 15.0, "lowest_plasma_frequency_eV": 3.0, "highest_plasma_frequency_eV": 4.24, "resistivity_times_mean_free_path_along_best_axis_1e-16_ohm_m2": 9.7, "resistivity_times_mean_free_path_along_worst_axis_1e-16_ohm_m2": 21.0}, "structure": {"cell": {"a": 3.941, "b": 11.928, "c": 6.803}, "sites": [["Y", "4d", 0, 0.2055, 0], ["Hf", "2a", 0, 0, 0.39], ["Ni", "2a", 0, 0, 0.779], ["Cu", "4e", 0.5, 0.1565, 0.2987], ["Al", "2b", 0.5, 0, 0.032], ["Al", "4e", 0.5, 0.1136, 0.6722]], "relaxed_in": "r²SCAN", "starting_structure": "a calculated one from the Open Quantum Materials Database"}, "ground_state": {"method": "r²SCAN", "program": "dft", "energy_above_hull_meV_per_atom": 43, "magnetic_order": "none"}, "notes_on_the_results": {"notes": ["The plasma frequency is 4.24 eV along a, 3.05 along b and 3.00 along c, with a root mean square of 3.48. On their own k-mesh, these sums have 0.66 states per eV and atom at the Fermi level.", "The resistivity times λ is 9.70 × 10⁻¹⁶ Ω m² along a, 20.4 along b and 21.0 along c, with a harmonic mean of 15.0."]}, "run_times": {"this_property": ["r²SCAN single point with band energies (9 atoms, 300 k-points, bands at 92 k-points): 31 s on 4 vCPUs (AMD EPYC).", "r²SCAN single point with band energies, 4 runs (9 atoms, 300 k-points): from 16 s (bands at 235 k-points) to 27 s (bands at 320 k-points) on 16 vCPUs (AMD EPYC), summing to 80 s.", "BoltzTraP2, band interpolation and Boltzmann transport, 3 runs (9 atoms, 7 bands): from 3 s (235 irreducible k-points) to 5 s (558 irreducible k-points) on 4 vCPUs (AMD EPYC), summing to 12 s.", "Together these used 24 vCPU-minutes."]}}